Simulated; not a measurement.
{"formula": "Mg2CoO4", "space_group": "Fd-3m", "property": "magnetocrystalline anisotropy and orbital moments", "method": {"name": "r²SCAN with spin–orbit coupling, in the projected form, by second variation", "program": "dft", "known_error": "On insulators with first-row d³ or high-spin d⁵ ions in our tests, it missed the measured anisotropy by up to 0.35 meV per magnetic atom. On eight of those in the DFT code, second variation missed by up to 0.13 meV, which was half of that crystal's measured value, and gave the wrong sign for one with a tiny anisotropy. r²SCAN has no unique form for spins that can tilt. On 60 random magnets with small cells, in the DFT code but with older PAW data and coarser k-meshes, the spin–orbit part in its multicollinear form, which we trust less, differed from the projected form's by a median of 21%, and had the other sign for 6. In the projected form, second variation came within 10% of self-consistent runs for 56 of the 58 of those that had both."}, "notes": ["These values belong to the calculated collinear order, which may well not be the real one, and another order would have others.", "In the calculated order, spins are opposed in half of the Co–Co pairs at 3.60 Å. The real crystal's pattern can be another.", "The anisotropy is for 0 K, and includes the dipolar energy. We haven't tested the orbital moments against measurements.", "The remaining notes are on the crystal's structure and ground state.", "In our tests on oxides, the gap in r²SCAN with a U missed measured ones by 0.5 eV on average, and was about as often too wide as too narrow.", "r²SCAN+U can choose the wrong magnetic order, or give one to a crystal that really has none."], "structure": {"origin_choice": 2, "cell": {"a": 8.315}, "sites": [["Mg", "16c", 0, 0, 0], ["Co", "8b", 0.375, 0.375, 0.375], ["O", "32e", 0.2488, 0.2488, 0.2488]], "relaxed_in": "r²SCAN+U (U = 2.3 eV on Co)", "starting_structure": "a calculated one from the Open Quantum Materials Database"}, "values": {"anisotropy_constant_MJ_per_m3": 0.068, "anisotropy_energy_meV_per_magnetic_atom": 0.031, "easy_axis": "[110]", "hard_axis": "[1 −1 0]", "direction_is_clear_of_the_known_error": false, "orbital_moments_μB": {"spins along [110]": {"Co": 0.042, "O": 0.003}, "spins along c": {"Co": 0.042, "O": 0.003}}}, "ground_state": {"method": "r²SCAN+U", "program": "dft", "energy_above_hull_meV_per_atom": 138, "magnetic_order": "antiferromagnetic"}, "notes_on_the_results": {"notes": ["Spin–orbit coupling is added to the collinear state by second variation. In r²SCAN the spin moments within atomic spheres are Co ±3.03, O ±0.33 μB. This calculation leaves out the U, so its moments and gap differ from the ground state's. The magnetic atoms are taken to be those of Co. Without spin–orbit coupling, and on a rough k-mesh, the gap is about 1.1 eV.", "The easiest direction comes out as [110]. Spins along c cost 0.0306 meV per magnetic atom more, and along [1 −1 0], the hardest, 0.0815. The barrier between the first two is K = 0.068 MJ/m³. K is less than semilocal functionals usually miss by in an insulator, so which direction is easier isn't settled. The order has less symmetry than the crystal, and this is for the domain whose spins are reversed by the shortest step along [011] and kept by that along [110].", "In meV per magnetic atom, the energy along c less that along [110] is made of −0.030 from spin–orbit coupling in second variation and +0.061 from the dipolar fields between the atoms (without a sample's shape). Half the change in each element's spin–orbit energy is Mg +0.001, Co −0.031, O +0.001. That splits what two elements cause together equally between them, and would add up to the first part if second order were exact.", "Orbital moments are means over a site's atoms, projected on orthogonalised (Löwdin) atomic orbitals, in second variation, and positive where parallel to the atom's spin.", "The dipolar part is summed over the spin density of the run without spin–orbit coupling. It leaves out each atom's field on itself, taking an atom to be all the points that lie nearest to it.", "In its projected form, r²SCAN sees the spin density only along the direction that is being tested, so a tilt of the spins away from that direction has no exchange field.", "The finest k-mesh has 256 points, with a smearing of 0.05 eV. The directions are compared by their free energies at that smearing. The PAW data and the cutoff, of 594 eV, are the defaults of the DFT code."]}, "run_times": {"this_property": ["r²SCAN single point (28 atoms, 32 k-points, spin-polarised): 37 s on 4 vCPUs (Intel Xeon).", "NumPy and SciPy, dipolar sum over the spin density: 28 s on 4 vCPUs (Intel Xeon).", "r²SCAN single point with force-theorem magnetic anisotropy, continued from the converged state, 2 runs (28 atoms, 32 k-points, spin-polarised): 3.0 min and 7.6 min (256-point k-mesh for the non-self-consistent bands) on 4 vCPUs (Intel Xeon).", "Together these used 47 vCPU-minutes."]}}